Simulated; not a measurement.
{"formula": "Au4ZnIn", "space_group": "P2_1/m", "property": "orbital make-up of the electronic states", "method": {"name": "r²SCAN, with Löwdin's projections of the states", "program": "our DFT code", "known_error": "In our tests on 61 crystals, our DFT code and VASP agreed within 0.05 eV on a centre and 1 point on a share nine times in ten, but another choice of orbitals often changes a share by 10 to 60% of itself, and typically moves a centre by 0.1 eV, or by 0.3 for an early metal's d and 0.7 for a metal's p."}, "notes": ["Our DFT code projects the states on free atoms' orbitals, made orthogonal by Löwdin's method, and our own script averages over energy, so counts and shares are approximate.", "A shell's centre is the mean energy of the middle 80% of its filled states, over all its element's atoms, and its marks are the means around their 10% and 90% points. Its count includes its share of the bonds, so a formally empty shell has one too.", "In our tests against measurement (in arXiv:1505.05245 and arXiv:2007.11150), r²SCAN put the d states of Zn and Cd 1.6 to 3.2 eV too high.", "Energies are from the Fermi level, and states are counted down to −12 eV, or −17 for Zn 3d, In 5s and In 5p. A shell may have gaps between its marks, so its centre is a mean and needn't be a level. Weight in a distant band can pull a mark far out, and the centre too.", "Densities of states are of both spins, and are converged to about 5%, except beside narrow peaks and in dips. Those at the Fermi level are averaged over about 0.1 eV, so beside a steep edge they take in its tail.", "These states are calculated without spin–orbit coupling, which would split Au 5d and In 5p."], "caution": "Some of these results are doubtful; see the notes after them.", "values": {"filled_shells": {"Au 5d": {"electrons_per_atom": 9.7, "centre_eV": -4.72, "lower_mark_eV": -6.5, "upper_mark_eV": -3.1}, "Zn 3d": {"electrons_per_atom": 10.0, "centre_eV": -7.74, "lower_mark_eV": -8.0, "upper_mark_eV": -6.7}, "In 5s": {"electrons_per_atom": 1.4, "centre_eV": -5.95, "lower_mark_eV": -9.0, "upper_mark_eV": -0.9}, "In 5p": {"electrons_per_atom": 2.5, "centre_eV": -4.01, "lower_mark_eV": -7.6, "upper_mark_eV": -0.6}}, "states_at_the_fermi_level_per_eV_per_atom": 0.32, "mean_states_per_eV_per_atom_in_ranges_from_the_fermi_level": {"−1.5 to 0 eV": 0.3, "−0.3 to 0 eV": 0.31, "0 to 0.3 eV": 0.31, "0 to 1.5 eV": 0.27}, "shares_at_the_fermi_level_percent": {"In 5p": 23, "Au 5d": 18, "In 5s": 8, "the rest": 51}, "states_at_the_fermi_level_per_eV_per_atom_of_its_element": {"Au 5d": 0.085, "Zn 3d": 0.006, "In 5s": 0.15, "In 5p": 0.45}}, "structure": {"cell": {"a": 5.254, "b": 5.696, "c": 7.515, "beta": 106.59}, "sites": [["Au", "2e", 0.1319, 0.25, 0.3582], ["Au", "2e", 0.2006, 0.25, 0.9971], ["Au", "4f", 0.396, 0.001, 0.7099], ["Zn", "2e", 0.7202, 0.25, 0.0153], ["In", "2e", 0.8504, 0.25, 0.6405]], "relaxed_in": "r²SCAN", "starting_structure": "a calculated one from the Alexandria database"}, "ground_state": {"method": "r²SCAN", "program": "our DFT code", "energy_above_hull_meV_per_atom": 51, "magnetic_order": "none"}, "notes_on_the_results": {"notes": ["Within 1.5 eV of the Fermi level the density of states, per eV and atom and averaged over about 0.1 eV, is highest (0.32) at +0.05 eV. Within 1.5 eV of the Fermi level it is lowest (0.23) at +0.65 eV.", "The rest of the states lies in shells that aren't named, such as most elements' outer s, or in no orbital, as between the atoms. At the Fermi level it is so large that the named shells are a poor description. Most metals' empty p shells aren't projected on, so their neighbours' counts and shares take in part of that weight."]}, "run_times": {"this_property": ["Our DFT code, r²SCAN single point with density of states (12 atoms, 210 k-points, 1,404-point k-mesh for the density of states): 68 s on 16 vCPUs (Intel Xeon)."]}}